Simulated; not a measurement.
{"formula": "CuMgMn4O8", "space_group": "P1", "property": "effective masses", "method": {"name": "r²SCAN+U without spin–orbit coupling or phonons, as the bare bands' conductivity masses, averaged over each edge's carriers at 300 K", "program": "The DFT code and BoltzTraP2 26.3.1"}, "notes": ["A carrier's mass is the harmonic mean over directions.", "The distance to the next band is the least at one k-point, among the states within 0.1 eV of the edge.", "A density-of-states mass is that of one band with both spins which would hold as many carriers.", "The moments are held in their order, which a real crystal may have lost at 300 K. Another order, even of nearly the same energy, can halve or double a heavy mass.", "These masses can depend strongly on the U, and with the same U two codes differed by a quarter in one of our tests. Real carriers in such a crystal may hop as small polarons, which are left out.", "Coordinates of k are in the reciprocal axes of the conventional cell.", "The remaining notes are on the crystal's structure and ground state.", "r²SCAN binds monovalent Cu in oxides too weakly against divalent Cu and the metal, by about 0.1 eV for each Cu atom in our test against measurement. So it makes Cu₂O unstable against CuO and Cu, though the real one is stable.", "r²SCAN+U can choose the wrong magnetic order, or give one to a crystal that really has none.", "With a U, an order of the d orbitals can distort a crystal far more than it really does."], "caution": "Some of these results are doubtful; see the notes after them.", "values": {"electron_mass_mₑ": 0.88, "electron_masses_by_direction_mₑ": {"at 24° from [111]": 0.67, "at 15° from [1−1−1]": 0.83, "at 5° from b": 1.4}, "electron_density_of_states_mass_mₑ": 0.56, "effective_density_of_conduction_states_at_300_K_per_cm3": 1e+19, "conduction_bottom_at": "zone-boundary point k = (0, 0, 0.5)", "distance_to_the_next_conduction_band_of_its_spin_eV": 1.12, "distance_to_the_conduction_bottom_of_the_other_spin_eV": 0.82, "hole_mass_mₑ": 3.3, "hole_masses_by_direction_mₑ": {"at 20° from [101]": 1.7, "at 26° from [1−10]": 4.2, "at 15° from [11−1]": 14}, "hole_density_of_states_mass_mₑ": 3.7, "effective_density_of_valence_states_at_300_K_per_cm3": 1.8e+20, "valence_top_at": "near k = (0.16, 0.11, −0.16)", "distance_to_the_next_valence_band_of_its_spin_eV": 0.24, "distance_to_the_valence_top_of_the_other_spin_eV": 0.22}, "structure": {"cell": {"a": 5.763, "b": 5.767, "c": 6.073, "alpha": 118.2, "beta": 117.16, "gamma": 90.84}, "sites": [["Cu", "1a", 0, 0, 0], ["Mg", "1a", 0.608, 0.363, 0.2258], ["Mn", "1a", 0.3888, 0.6358, 0.7724], ["Mn", "1a", 0.5002, 0.9996, 0.5], ["Mn", "1a", 0.9979, 0.9997, 0.4997], ["Mn", "1a", 0.9997, 0.4976, 0.9997], ["O", "1a", 0.2106, 0.2489, 0.985], ["O", "1a", 0.2469, 0.7738, 0.4957], ["O", "1a", 0.2585, 0.2225, 0.5099], ["O", "1a", 0.2706, 0.7827, 0.0725], ["O", "1a", 0.7265, 0.2183, 0.93], ["O", "1a", 0.7365, 0.7702, 0.4819], ["O", "1a", 0.7481, 0.2255, 0.4967], ["O", "1a", 0.7925, 0.7516, 0.0166]], "relaxed_in": "r²SCAN+U (U = 1.7 eV on Mn)", "starting_structure": "a calculated one from the Materials Project"}, "ground_state": {"method": "r²SCAN+U", "program": "dft", "energy_above_hull_meV_per_atom": 42, "magnetic_order": "ferrimagnetic"}, "notes_on_the_results": {"notes": ["HSE06 puts the valence top at zone-boundary point k = (0.5, 0, −0.5), so the holes' masses may differ from these.", "The gap of these bands, 0.33 eV, is well under HSE06's, 1.69, but HSE06 can overstate the gaps of such compounds, so either may be the nearer.", "The real crystal may be a metal, without these band edges.", "The remaining notes are on the crystal's structure and ground state.", "The crystal's relaxation began in space group Cm with 14 atoms in the primitive cell, and didn't keep that symmetry.", "Against the structure on which the magnetic orders were first compared, the lowest one's relaxation strains the crystal by up to 1.3% and shifts atoms by up to 0.15 Å.", "The crystal has moments on Cu, which has no U, and in our tests on such compounds the gap in r²SCAN+U was typically a third of HSE06's."], "on_the_method": {"known_error": "We have no test on magnets or on bands as narrow as its holes', whose masses depend strongly on the functional and the U, and whose real carriers often hop as small polarons."}}, "run_times": {"this_property": ["r²SCAN+U single point with band energies, 6 runs (14 atoms, 294 k-points, spin-polarised): from 32 s (bands at 1 k-point) to 76 s (bands at 320 k-points) on 16 vCPUs (AMD EPYC), summing to 5.8 min.", "BoltzTraP2, band interpolation and Boltzmann transport (14 atoms, 5 bands, 693 irreducible k-points): 15 s on 4 vCPUs (AMD EPYC).", "Together these used 94 vCPU-minutes."]}}